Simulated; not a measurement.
{"film": "amorphous Zr₂Al₂O₇", "guest": "Ir", "method": "Plane-wave PAW DFT in our DFT code, at Γ, in fixed periodic cells with one added atom of the guest. Many starts were proposed by a learned potential, and r²SCAN found every structure here, with a cutoff of 330 eV, coarse grids and a held total spin. Energies are single points at those structures, with a free spin and the program's search for lower electronic states, in r²SCAN, r²SCAN+rVV10 and PBEsol at 570 eV, and in HSE06 and DD-PBE0 at 510 eV. (The cutoffs are smooth, and the program's warnings quote their upper ends, 10% higher.) Another method may prefer another site, spin or path than r²SCAN's. DD-PBE0 is PBE0 with 1/ε∞ of exact exchange, here 0.26. A full shell with a wide gap was tested for a magnetic state only in r²SCAN. There is no spin–orbit coupling, and no thermal or zero-point term. A cell's highest filled and lowest empty Kohn–Sham levels are given where they lie at the guest, shifted for its images, which can put them outside the gap.", "cells": "The film is modelled by 6 periodic cells, with no surface, which were chosen from 8 for a low energy and a wide gap. First the learned potential PET-MAD-S 1.6 quenched them from the melt at a median rate of about 60 K/ps, with springs to keep hot anions from pairing. r²SCAN, in an earlier build of our DFT code, then aged each by keeping whichever of over 100 local disturbances lowered it, and r²SCAN+rVV10 relaxed it to zero stress. This record uses 2 of them.", "check_against_measurements": "We found no measured energy of solution or charge level to check these against. Ten ions' bonds in silica, two silicate glasses and As₂Se₃ were a mean of 3.7% from those in X-ray absorption, and mostly too long, which missed our mark of 3%. The measured ions have compensating charges nearby, which these lack, and six are in a glass of another composition.", "known_errors": "Cells scatter by a median 0.14 eV, and in 10 trials another seed's first search moved the stablest energy by a mean of 0.15 eV (each about 6% of a typical one), and at worst by 0.65 eV. In cells four times as large, 9 energies at charge +1 moved by a mean of 0.02 eV (about 1%), 16 at +2 by 0.10 eV (2%), and 10 at higher charges by 0.25 eV (5%), and at worst by 0.53 eV. About a tenth of charged sites have a potential that is centred away from the guest, and can be further off. VASP's r²SCAN, at the same structures, differed from 21 energies of solution by a mean of 0.04 eV (1.5%). A search twice as hard found a site over 0.1 eV lower for 16 of 81 charges, and ended that much higher for 3. Real films have rarer and deeper sites, and other defects, than a few small cells do, and their density may differ.", "film_alone": {"atoms_in_a_cell": {"Al": 20, "O": 70, "Zr": 20}, "density_g_per_cm3": 4.74, "r²SCAN_permittivity_at_Γ_as_a_median_of_three_cells": {"static": 15.85, "optical": 3.91}, "gap_at_Γ_eV": {"r²SCAN": 4.27, "r²SCAN+rVV10": 4.26, "PBEsol": 3.74, "HSE06": 5.4, "DD-PBE0": 6.26}}, "definitions": "An energy of solution is that of moving one atom from its own crystal (fcc Ir, relaxed in each semilocal method on a dense mesh), or from the vacuum, to the lowest site found in a cell. Any electrons go to or from the middle of that method's gap. A real contact sets another Fermi level, and each eV higher adds the charge × 1 eV, so a negative energy needn't mean that the metal dissolves. A charge is the whole cell's, and needn't be the guest's oxidation state. Its images are corrected by Kumagai and Oba's scheme. Charges from −1 to +3 were tried. A learned potential relaxed over 100 starts in a cell, in its voids and its bonds, and at each charge r²SCAN relaxed the lowest few and some others. In cell 1 r²SCAN also started from low sites found there for W, Co and Ge. In cell 2 r²SCAN also started from low sites found there for Sn, Zn and Au. The guest replaces no atom, so a slow reaction with the film could end lower. A charge has values only if r²SCAN leaves no loose electron, hole or spin in the film in at least half of the cells, though the film's own bonds may take up or give a pair of electrons. A level under 0 or over the gap lies in a band. Two of the film's atoms count as bonded up to 0.33 Å over their covalent radii's sum, unless both are Si, Ge, B or P and they share two or more N, O or C neighbours. A bond is listed as broken or made only if their distance also changes by over 0.5 Å, and a metal's contacts with metals, Si or Ge aren't listed.", "stablest_charge_at_mid-gap": {"r²SCAN": "+1", "r²SCAN+rVV10": "+1", "PBEsol": "+1", "HSE06": "+1", "DD-PBE0": "+1"}, "its_mean_energy_of_solution_eV": {"from_its_crystal": {"r²SCAN": 2.93, "r²SCAN+rVV10": 2.84, "PBEsol": 2.77}, "from_the_free_atom": {"r²SCAN": -4.17, "r²SCAN+rVV10": -4.73, "PBEsol": -5.6, "HSE06": -3.93, "DD-PBE0": -3.93}}, "references'_moments_μB": {"the_free_atom": 3.0}, "mean_charge_levels_over_the_valence_edge_eV": {"r²SCAN": {"+3/+1": 1.79, "+1/−1": 2.89}, "r²SCAN+rVV10": {"+3/+1": 1.79, "+1/−1": 2.89}, "PBEsol": {"+3/+1": 1.51, "+1/−1": 2.66}, "HSE06": {"+3/+1": 2.55, "+1/−1": 3.75}, "DD-PBE0": {"+3/+1": 3.01, "+1/−1": 4.21}}, "methods_agree_on": {"the_stablest_charge": true, "the_sign_from_its_crystal": true, "the_sign_from_the_free_atom": true}, "by_charge": {"−1": {"mean_from_its_crystal_eV": {"r²SCAN": 4.45, "r²SCAN+rVV10": 4.37, "PBEsol": 4.36}, "mean_from_the_free_atom_eV": {"r²SCAN": -2.65, "r²SCAN+rVV10": -3.21, "PBEsol": -4.02, "HSE06": -1.82, "DD-PBE0": -1.77}, "r²SCAN_lowest_sites": {"cell 1": {"from_its_crystal_eV": 4.55, "charge_correction_in_that_eV": 0.17, "film's_bonds_changed": {"broken": {"Al–O": 1}, "made": {"Al–O": 1}}, "neighbours_Å": "O 2.06, O 2.06, O 2.46, Zr 2.50", "guest's_Bader_charge_e": -0.44, "cell's_moment_μB": 0, "highest_filled_level": {"over_the_film's_valence_edge_eV": 2.11, "share_on_the_guest": 0.65}, "atoms_within_3.6_Å_of_the_guest_xyz": "O 1.87 0.86 0.05; O -1.94 -0.70 -0.06; O 0.71 -0.41 -2.32; Zr -1.17 -0.99 1.97; Al 0.90 2.45 0.07; Zr 2.34 -0.93 -1.00; Zr 1.94 0.27 2.08; Al 0.09 1.13 -2.88; O 0.82 2.41 -1.77; O 0.68 -1.30 2.73; O 0.99 2.20 1.95; Al -2.30 -0.90 -1.88; O -1.64 0.61 -2.57; O -0.82 3.06 0.51; O -2.35 0.73 2.07; O -1.12 -2.37 -2.03; O 2.90 -1.39 0.99"}, "cell 2": {"from_its_crystal_eV": 4.35, "charge_correction_in_that_eV": 0.12, "film's_bonds_changed": {"broken": {"Al–O": 2, "Zr–O": 1}, "made": {"Al–O": 1, "Zr–O": 1}}, "neighbours_Å": "O 2.04, O 2.08, Al 2.38, Zr 2.58, O 2.63", "guest's_Bader_charge_e": -0.51, "cell's_moment_μB": 0, "highest_filled_level": {"over_the_film's_valence_edge_eV": 1.72, "share_on_the_guest": 0.65}, "atoms_within_3.6_Å_of_the_guest_xyz": "O -1.74 0.21 1.04; O 1.94 -0.43 -0.60; Al 0.10 2.08 1.15; Zr -0.41 -0.75 2.44; O -0.13 -2.62 -0.13; O 0.24 -1.27 -2.41; Zr -2.71 0.23 -0.77; O -1.51 1.11 -2.19; O 1.92 -0.22 2.15; Al -0.90 -2.37 -1.64; Zr 2.35 1.64 -1.11; O -0.09 1.39 2.85; Al 3.01 -0.60 0.82; O 0.70 2.66 -1.73; O 1.74 2.63 0.85; Al 2.03 -1.15 -2.33; O -2.53 -1.71 -1.34"}}}, "0": {"mean_from_its_crystal_eV": {"r²SCAN": 4.14, "r²SCAN+rVV10": 4.06, "PBEsol": 4.17}, "mean_from_the_free_atom_eV": {"r²SCAN": -2.96, "r²SCAN+rVV10": -3.51, "PBEsol": -4.2, "HSE06": -2.4, "DD-PBE0": -2.37}, "r²SCAN_lowest_sites": {"cell 1": {"from_its_crystal_eV": 4.28, "film's_bonds_changed": {"broken": {"Al–O": 1}, "made": {"Al–O": 1}}, "neighbours_Å": "O 2.06, O 2.07, O 2.25, Zr 2.59", "guest's_Bader_charge_e": -0.06, "cell's_moment_μB": 1.0, "guest's_Hirshfeld_moment_μB": 0.67, "highest_filled_level": {"over_the_film's_valence_edge_eV": 1.25, "share_on_the_guest": 0.65}, "lowest_empty_level": {"over_the_film's_valence_edge_eV": 2.85, "share_on_the_guest": 0.58}, "atoms_within_3.6_Å_of_the_guest_xyz": "O -1.90 -0.79 -0.02; O 1.92 0.76 0.11; O 0.69 -0.50 -2.08; Al 0.99 2.39 0.11; Zr -1.15 -1.16 2.01; Zr 2.45 -1.04 -0.92; Al 0.13 1.04 -2.81; Zr 2.08 0.19 2.16; O 0.88 2.32 -1.72; O 1.02 2.04 1.99; O -1.60 0.51 -2.52; Al -2.26 -1.00 -1.84; O -0.75 2.96 0.57; O -2.23 0.62 2.11; O 0.70 -1.32 2.77; O -1.07 -2.47 -1.96; O 2.95 -1.47 1.06"}, "cell 2": {"from_its_crystal_eV": 4.0, "film's_bonds_changed": {"broken": {"Al–O": 3, "Zr–O": 2}, "made": {"Al–O": 3, "Zr–O": 2}}, "neighbours_Å": "O 1.91, O 1.97, Al 2.66", "guest's_Bader_charge_e": -0.03, "cell's_moment_μB": 1.0, "guest's_Hirshfeld_moment_μB": 0.76, "highest_filled_level": {"over_the_film's_valence_edge_eV": 1.68, "share_on_the_guest": 0.67}, "lowest_empty_level": {"over_the_film's_valence_edge_eV": 3.15, "share_on_the_guest": 0.64}, "atoms_within_3.6_Å_of_the_guest_xyz": "O 0.10 -1.58 -1.06; O 0.29 1.44 1.31; Zr -0.86 0.18 2.48; Al -2.51 0.78 -0.39; O 1.74 2.02 -1.13; O 0.91 -1.11 2.53; O -1.79 1.52 -1.85; O -2.58 0.74 1.36; O 1.08 0.18 -2.83; Zr -1.06 -2.84 -0.04; Al 1.00 2.84 0.50; O 2.61 -1.93 -0.01; Zr 2.00 -1.63 -2.02; Zr 0.03 2.34 -2.36; O -1.55 -2.15 2.02"}}}, "+1": {"mean_from_its_crystal_eV": {"r²SCAN": 2.93, "r²SCAN+rVV10": 2.84, "PBEsol": 2.77}, "mean_from_the_free_atom_eV": {"r²SCAN": -4.17, "r²SCAN+rVV10": -4.73, "PBEsol": -5.6, "HSE06": -3.93, "DD-PBE0": -3.93}, "r²SCAN_lowest_sites": {"cell 1": {"from_its_crystal_eV": 3.18, "charge_correction_in_that_eV": 0.06, "film's_bonds_changed": {"broken": {"Al–O": 1, "Zr–O": 1}, "made": {"Al–O": 1, "Zr–O": 1}}, "neighbours_Å": "O 2.04, O 2.05, O 2.05, O 2.10, Zr 2.64", "guest's_Bader_charge_e": 0.49, "cell's_moment_μB": 0, "highest_filled_level": {"over_the_film's_valence_edge_eV": 1.23, "share_on_the_guest": 0.72}, "atoms_within_3.6_Å_of_the_guest_xyz": "O 0.15 -0.50 1.97; O 0.22 0.70 -1.91; O -1.68 1.07 0.48; O 1.67 -1.25 -0.32; Al 1.41 -1.68 1.41; Zr -1.86 0.99 -1.59; O 2.46 1.33 -0.57; Zr -1.56 -1.82 1.54; O 0.42 2.80 0.90; Zr 0.92 2.63 -1.22; Al 1.05 2.02 2.31; O 0.30 -2.98 1.41; O -0.64 -3.07 -1.32; O -1.18 2.94 -1.25; O 0.35 -1.61 -3.05; O -3.18 -1.40 0.19; Al 1.14 -2.82 -1.85"}, "cell 2": {"from_its_crystal_eV": 2.69, "charge_correction_in_that_eV": 0.05, "film's_bonds_changed": {"broken": {"Al–O": 1, "Zr–O": 1}, "made": {"Al–O": 1}}, "neighbours_Å": "O 2.03, O 2.04, O 2.04, O 2.07, Zr 2.73", "guest's_Bader_charge_e": 0.47, "cell's_moment_μB": 0, "highest_filled_level": {"over_the_film's_valence_edge_eV": 1.19, "share_on_the_guest": 0.61}, "atoms_within_3.6_Å_of_the_guest_xyz": "O 1.59 -0.63 -1.09; O -1.67 0.12 1.17; O 1.07 -0.34 1.71; O -0.86 0.25 -1.86; Zr 1.37 1.67 1.58; O 0.30 -2.62 0.48; Zr -1.76 -2.02 0.47; Al 1.84 -2.03 -0.08; Al 0.70 -0.22 -2.64; Zr -1.03 2.28 -1.22; O 0.48 3.00 0.12; O -1.59 -2.34 -1.68; O -0.26 2.00 2.70; O -3.25 -0.78 -0.74; Al -3.41 0.53 0.56; Al -1.85 0.98 2.86; O -3.04 1.84 -0.56"}}}, "+2": {"mean_from_its_crystal_eV": {"r²SCAN": 3.56, "r²SCAN+rVV10": 3.47, "PBEsol": 3.58}, "mean_from_the_free_atom_eV": {"r²SCAN": -3.54, "r²SCAN+rVV10": -4.11, "PBEsol": -4.8, "HSE06": -3.49, "DD-PBE0": -3.51}, "r²SCAN_lowest_sites": {"cell 1": {"from_its_crystal_eV": 3.82, "charge_correction_in_that_eV": 0.31, "film's_bonds_changed": {"broken": {"Zr–O": 3}, "made": {"Al–O": 1, "Zr–O": 2}}, "neighbours_Å": "O 2.00, O 2.05, O 2.06, O 2.06, O 2.29, O 2.65", "guest's_Bader_charge_e": 0.87, "cell's_moment_μB": 1.0, "guest's_Hirshfeld_moment_μB": 0.67, "highest_filled_level": {"over_the_film's_valence_edge_eV": 0.73, "share_on_the_guest": 0.51}, "lowest_empty_level": {"over_the_film's_valence_edge_eV": 2.38, "share_on_the_guest": 0.57}, "atoms_within_3.6_Å_of_the_guest_xyz": "O 0.13 0.77 -1.85; O -1.46 1.43 0.09; O 1.55 -1.23 -0.58; O -0.10 -0.31 2.04; O 1.22 1.92 0.30; O -0.65 -1.68 -1.94; Al -2.74 -0.10 -0.13; Zr 2.29 0.87 -1.26; Zr -1.24 1.63 2.18; O -2.55 -0.13 1.74; Zr -1.49 -1.99 1.86; Zr -0.22 2.84 -1.27; Al -1.10 -0.15 -2.94; Al 1.35 -1.01 2.74; O -2.67 -1.98 0.07; O -2.81 -0.01 -1.97; O 2.53 0.31 2.36; Zr 1.32 -2.15 -2.55"}, "cell 2": {"from_its_crystal_eV": 3.31, "charge_correction_in_that_eV": 0.3, "film's_bonds_changed": {"broken": {"Al–O": 2, "Zr–O": 3}, "made": {"Al–O": 3, "Zr–O": 3}}, "neighbours_Å": "O 1.92, O 2.00, O 2.02, O 2.02", "guest's_Bader_charge_e": 0.99, "cell's_moment_μB": 1.0, "guest's_Hirshfeld_moment_μB": 0.71, "highest_filled_level": {"over_the_film's_valence_edge_eV": 1.16, "share_on_the_guest": 0.61}, "lowest_empty_level": {"over_the_film's_valence_edge_eV": 1.89, "share_on_the_guest": 0.62}, "atoms_within_3.6_Å_of_the_guest_xyz": "O -1.08 -1.56 0.28; O 1.01 1.68 -0.40; O 0.40 -0.24 -1.96; O -0.32 0.81 1.82; Zr -0.76 2.08 -1.69; Al 0.20 2.47 1.31; Zr 1.46 -2.18 -1.27; O -2.53 1.09 -1.07; O 1.79 -2.28 0.79; Al 1.94 0.74 -2.37; O -0.87 3.24 0.09; O 2.88 -0.70 -1.67; O -0.23 -2.52 -2.36; Zr -1.52 -0.22 3.16; Al -3.47 0.53 0.27"}}}, "+3": {"mean_from_its_crystal_eV": {"r²SCAN": 3.63, "r²SCAN+rVV10": 3.52, "PBEsol": 3.49}, "mean_from_the_free_atom_eV": {"r²SCAN": -3.47, "r²SCAN+rVV10": -4.06, "PBEsol": -4.88, "HSE06": -3.64, "DD-PBE0": -3.68}, "r²SCAN_lowest_sites": {"cell 1": {"from_its_crystal_eV": 4.21, "charge_correction_in_that_eV": 0.81, "film's_bonds_changed": {"broken": {"Zr–O": 2}, "made": {"Al–O": 1, "Zr–O": 2}}, "neighbours_Å": "O 1.98, O 2.01, O 2.04, O 2.06, O 2.08, O 2.15", "guest's_Bader_charge_e": 1.28, "cell's_moment_μB": 0, "highest_filled_level": {"over_the_film's_valence_edge_eV": 0.17, "share_on_the_guest": 0.56}, "lowest_empty_level": {"over_the_film's_valence_edge_eV": 2.77, "share_on_the_guest": 0.43}, "atoms_within_3.6_Å_of_the_guest_xyz": "O 0.13 0.87 -1.77; O 1.58 -1.16 -0.44; O -1.49 1.37 0.23; O 1.07 1.68 0.52; O -0.10 -0.36 2.04; O -0.70 -1.46 -1.41; Zr 2.32 0.92 -1.15; Al -2.81 -0.10 0.07; Al -1.16 -0.10 -2.74; Zr -0.29 2.88 -1.07; Zr -1.26 1.63 2.35; O -2.57 -0.12 1.94; Zr -1.56 -1.99 2.09; Al 1.28 -1.00 2.93; O -2.88 0.02 -1.77; O -2.75 -1.97 0.30; Zr 1.29 -2.14 -2.33"}, "cell 2": {"from_its_crystal_eV": 3.05, "charge_correction_in_that_eV": 0.5, "film's_bonds_changed": {"broken": {"Al–O": 2, "Zr–O": 9}, "made": {"Al–O": 5, "Zr–O": 8}}, "neighbours_Å": "O 2.00, O 2.02, O 2.08, O 2.09, O 2.14, O 2.18", "guest's_Bader_charge_e": 1.43, "cell's_moment_μB": 0, "highest_filled_level": {"over_the_film's_valence_edge_eV": 0.74, "share_on_the_guest": 0.62}, "atoms_within_3.6_Å_of_the_guest_xyz": "O 0.96 1.12 -1.34; O -1.43 1.40 0.31; O 1.17 0.29 1.69; O 1.73 -1.12 -0.36; O -1.39 -0.07 -1.62; O -0.78 -1.52 1.36; Zr 0.63 -2.71 0.43; Al -2.58 1.18 -1.09; Zr 2.78 0.21 -1.86; Zr 0.29 -1.10 3.20; Zr -1.71 2.00 2.18; Zr 3.20 -0.68 1.20; Al -1.23 -0.57 -3.27; O 3.28 1.29 0.47; Al 1.21 2.74 -1.92"}}}}, "run_times": ["the guest's starting places, by geometry alone, 2 runs: 7 s each on 4 vCPUs (Intel Xeon).", "relaxations with a learned potential, and not DFT, 20 runs (111 atoms): 8 to 27 s each on one shared H100.", "relaxations at each charge, in r²SCAN at the searches' cutoff, in our DFT code, 2 runs (111 atoms): 202 to 203 s each on one H100.", "relaxations at each charge, in r²SCAN at the searches' cutoff, in our DFT code, 11 runs (111 atoms): 449 to 1,472 s each on 4 vCPUs (AMD EPYC 9755).", "single points in r²SCAN, then r²SCAN+rVV10, then PBEsol, with the search for lower states, in our DFT code, 12 runs (110 to 111 atoms): 90 to 344 s each on 8 vCPUs (AMD EPYC, AMD EPYC 9755).", "single points in HSE06, then DD-PBE0, with the search for lower states, in our DFT code, 2 runs (110 atoms): 14 to 20 s each on one H200.", "relaxations of the film with the guest taken out, in r²SCAN at the searches' cutoff, in our DFT code, 3 runs (110 atoms): 221 to 654 s each on 4 vCPUs (AMD EPYC 9755).", "single points in r²SCAN, with the search for lower states, in our DFT code, 3 runs (110 atoms): 162 to 236 s each on 8 vCPUs (AMD EPYC 9755).", "single points in HSE06, then DD-PBE0, with the search for lower states, in our DFT code, 10 runs (111 atoms): 25 to 51 s each on one H100.", "the free atom in r²SCAN, in our DFT code (1 atoms): 272 s on 8 vCPUs (AMD EPYC).", "the free atom in r²SCAN+rVV10, in our DFT code (1 atoms): 353 s on 8 vCPUs (AMD EPYC).", "the free atom in PBEsol, in our DFT code (1 atoms): 389 s on 8 vCPUs (AMD EPYC).", "the free atom in HSE06, in our DFT code (1 atoms): 138 s on 8 vCPUs (AMD EPYC).", "the free atom in DD-PBE0, in our DFT code (1 atoms): 60 s on 8 vCPUs (AMD EPYC).", "the guest's own crystal, relaxed in r²SCAN, in our DFT code (1 atoms): 13 s on 8 vCPUs (AMD EPYC).", "the guest's own crystal, relaxed in r²SCAN+rVV10, in our DFT code (1 atoms): 15 s on 8 vCPUs (AMD EPYC).", "the guest's own crystal, relaxed in PBEsol, in our DFT code (1 atoms): 10 s on 8 vCPUs (AMD EPYC)."]}